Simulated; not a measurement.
{"formula": "Co2O(PO4)", "space_group": "I4_1/amd", "property": "a calculation that gave no result", "of": {"calculation": "a search for hops corrected by DFT", "settings": {"ion": "O", "by": "vacancy", "directions": 1}}, "method": {"name": "a search for hops corrected by DFT, for the crystal as relaxed in r²SCAN+U (U = 2.3 eV on Co)", "program": "UPET 0.3.1, and the DFT code"}, "notes": ["The remaining notes are on the crystal's structure and ground state.", "A real form can lie above another if it is made at high pressure or temperature. DFT can also misrank two forms, as r²SCAN puts rutile above anatase, and hcp Co above bcc.", "r²SCAN+U can choose the wrong magnetic order, or give one to a crystal that really has none."], "caution": "The crystal's structure or ground state is in some doubt; see the notes after the results.", "structure": {"origin_choice": 2, "cell": {"a": 5.371, "c": 12.039}, "sites": [["Co", "8c", 0, 0, 0], ["P", "4b", 0, 0.25, 0.375], ["O", "4a", 0, 0.75, 0.125], ["O", "16h", 0, 0.0098, 0.3059]], "relaxed_in": "r²SCAN+U (U = 2.3 eV on Co)", "starting_structure": "a calculated one from the Materials Project"}, "ground_state": {"method": "r²SCAN+U", "program": "dft", "energy_above_hull_meV_per_atom": 43, "magnetic_order": "antiferromagnetic"}, "notes_on_the_results": {"notes": ["No barrier is given for O by vacancies, since a calculation of the supercell couldn't be completed. The search ran in the learned potential PET-OMat, in a supercell of 128 atoms that repeats every 10.7 Å, with the crystal's lattice held. The vacancy and its saddles were then relaxed again in a cell of 256 atoms (14.2 Å), whose energies are given. In PET-OMat the perfect supercell is slightly unstable: relaxed from small random shifts, its atoms end up to 0.15 Å from their sites, and its energy falls by 1.5 meV per atom, or 0.19 eV in all. The hops are those of the distorted supercell, with one of each kind standing for the rest. The vacancy is lowest at O1. It is 1.43 eV higher when split, with one O between two empty sites, O2 and O2, that lie 5.15 Å apart (that O has 2 P at 1.63 to 1.67 Å, and 1 atom of P has moved 1.0 Å); and 2.58 eV higher at O2. Energies are counted from the vacancy's lowest form. The vacancy's lowest hops are one from the split form on O2/O2 to the split form on O2/O2, in which 2 atoms move together, by 1.23 and 1.23 Å, with its saddle at 2.59 eV; one from the split form on O2/O2 to the split form on O2/O2, in which 3 atoms move together, by 3.00, 1.23 and 1.23 Å, at 2.60 eV; one from the split form on O2/O2 to O2, in which 2 atoms move, but not in step, by 3.00 and 1.23 Å, at 2.60 eV in the smaller cell; one from the split form on O2/O2 to O2, in which 2 atoms move together, by 3.00 and 1.23 Å, at 2.60 eV in the smaller cell; one from the split form on O2/O2 to O2, of 1.23 Å, at 2.63 eV. A saddle that is given only for the smaller cell couldn't be followed into the larger. Of 28 candidate hops, 17 were followed to a saddle, and 2 of those proved to be several hops in a row. The search dropped 1 of the 28 beforehand, for lying over about 5 eV halfway or for sliding to another resting place. As the potential relaxes them, without DFT, the hops that it followed to a saddle cross the crystal along a, or along a like direction in a separate row at 2.60 eV. That figure doesn't count as a value. Every barrier, place, length and energy here, but the perfect crystal's, comes from structures that the learned potential relaxed and DFT didn't. In the supercell the potential has 2.49 eV for the saddle that limits its own easiest path, and on the same structures, with no atom moved, a second potential, MACE-MPA-0, has 2.51 eV.", "The remaining notes are on the crystal's structure and ground state.", "Another structure of this formula, one from the Materials Project in space group C2/c, lies 23 meV per atom below the crystal.", "The crystal comes out as a metal with its U, which suits insulators: a U favours moments, and an order of charges or orbitals that would open a gap can be missed."]}, "run_times": {"this_calculation": ["The learned potential PET-OMat, relaxations and nudged elastic bands for a vacancy's hops, then single points of the smaller cell in MACE-MPA-0 (127 atoms, at least 17 paths, minima and saddles relaxed again with 255 atoms): 4.9 h on 16 vCPUs (AMD EPYC).", "The learned potential PET-OMat, finite-difference Hessian to precondition DFT's steps, 2 runs (127 atoms): 3.0 min each on 4 vCPUs (AMD EPYC).", "r²SCAN+U single point, 4 runs (127 atoms, 36 k-points, spin-polarised): 8.5 to 15 min each on 16 vCPUs (AMD EPYC), summing to 43 min.", "r²SCAN+U single point, with its SCF unconverged, 2 runs (127 atoms, 36 k-points, spin-polarised): 74 min to 2.4 h each on 32 vCPUs (AMD EPYC).", "r²SCAN+U single point, out of memory (127 atoms, 36 k-points, spin-polarised): 15 s on 32 vCPUs (AMD EPYC).", "Together these used 205 vCPU-hours."]}}